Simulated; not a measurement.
{"formula": "VO(S2O7)(SO4)", "space_group": "P-1", "property": "dielectric response", "method": {"name": "PBEsol+U (U = 2.4 eV on V) perturbation theory, at 0 K, in its magnetic order", "program": "dft", "known_error": "In our tests of PBEsol on magnetic insulators, nearly all with a U, the electronic permittivity was typically 17% above the measured one (17 crystals, whose mean errors ran from 5 to 40%), and the static one typically 15% off, mostly too high, and at worst by about 43% (19, many measured at room temperature), but no tested crystal was made of layers or chains."}, "notes": ["The remaining notes are on the crystal's structure and ground state.", "By the formula's charges, its anions' p bands have holes, which r²SCAN+rVV10 tends to spread too far. A real crystal would probably trap those, on single anions or between two, and so have a wider gap.", "r²SCAN+rVV10 can choose the wrong magnetic order, or give one to a crystal that really has none."], "caution": "Some of these results are doubtful; see the notes after them.", "values": {"static_permittivity": null, "electronic_permittivity": null, "ionic_permittivity": null, "refractive_index": null, "principal_refractive_indices": null, "birefringence": null, "reflectance_below_the_gap": null, "electronic_polarisability_Å3_per_formula_unit": null, "static_permittivity_tensor": null, "electronic_permittivity_tensor": null, "born_charges_e": null, "infrared_active_frequencies_cm-1": null, "permittivity_that_each_adds": null, "other_optical_frequencies_cm-1": null, "highest_polar_longitudinal_frequency_cm-1": null}, "structure": {"cell": {"a": 5.075, "b": 8.559, "c": 9.418, "alpha": 83.07, "beta": 82.68, "gamma": 87.74}, "sites": [["V", "2i", 0.2384, 0.2739, 0.194], ["S", "2i", 0.1492, 0.2106, 0.7387], ["S", "2i", 0.2258, 0.6936, 0.0361], ["S", "2i", 0.305, 0.7132, 0.6111], ["O", "2i", 0.1091, 0.2058, 0.5924], ["O", "2i", -0.017, 0.244, 0.051], ["O", "2i", 0.0465, 0.6439, 0.6956], ["O", "2i", 0.1687, 0.7737, 0.1797], ["O", "2i", 0.2308, 0.5258, 0.0691], ["O", "2i", 0.2345, 0.1002, 0.2612], ["O", "2i", 0.2779, 0.3447, 0.7747], ["O", "2i", 0.2962, 0.8817, 0.5995], ["O", "2i", 0.2525, 0.0645, 0.8092], ["O", "2i", 0.362, 0.6386, 0.483], ["O", "2i", 0.4839, 0.7595, 0.9755], ["O", "2i", 0.4948, 0.3526, 0.2824]], "relaxed_in": "r²SCAN+rVV10", "starting_structure": "a calculated one from the Alexandria database"}, "ground_state": {"method": "r²SCAN+rVV10", "program": "dft", "energy_above_hull_meV_per_atom": 50, "magnetic_order": "ferromagnetic", "kind_of_order_is_decided_in_this_method": false}, "notes_on_the_results": {"notes": ["In r²SCAN+rVV10 the gap is under 0.3 eV, so the crystal was relaxed again in PBEsol+U, with a U of 2.4 eV on V. These results are for that crystal, and the structure that is given is the one from which it began. The new cell is 22.6% larger, and its gap on the k-mesh is 0.20 eV.", "The numbers that follow are only as calculated, and are too unsure to count as results. In PBEsol+U the least direct gap is only 0.21 eV, under our limit of 0.3 eV, below which the response to a field may not be converged.", "The k-mesh may be coarse for the vibrations. It wasn't refined further, since a small error in their forces would change the static permittivity by under 4%.", "Electronic permittivity ε∞, with the ions held: principal values of 3.01, 4.02 and 7.55, with a mean of 4.86. Well below the gap and above the vibrations, the mean gives a refractive index of 2.204, and the birefringence is 1.013. The least direct gap is only 0.21 eV in PBEsol+U, whose gaps are usually too narrow, so the electronic permittivity and the figures that grow with it may be too large. In our tests r²SCAN's ε∞ was 7% above measurement in GaAs, but 29% in Cu₂O, whose band edge has d states.", "Born charges in e, as means over directions, with their range over an element's sites: V +4.66, S +2.14 to +5.02, O −2.20 to −0.25.", "Static permittivity, with the ions free and the cell held: principal values of 4.89, 11.5 and 15.1, with a mean of 10.5. Of the 5.66 that the ions add to the mean permittivity, 1.17 comes from the vibration at 321 cm⁻¹ (kinetic energy 53% O and 45% V) and 0.59 from that at 69 cm⁻¹ (82% O and 13% S). The lowest vibration that adds 0.1 or more is at 50 cm⁻¹ (79% O and 21% S), and adds 0.13. The polar vibrations' mean frequency, weighted by what each adds and taken over inverse squares, is 137 cm⁻¹.", "Optical vibrations at Γ, without the longitudinal shift, run from 22 to 1286 cm⁻¹, and number 93. The lowest optical vibration's kinetic energy is 61% O, 26% S and 14% V, and the highest one's 59% O and 41% S. With the field that a long polar wave brings, the highest frequency in any direction is 1304 cm⁻¹.", "The remaining notes are on the crystal's structure and ground state.", "The crystal's relaxation moved far from the starting structure.", "The magnetic order is undecided, since the lowest states are too close to rank with confidence.", "The gap depends on the order: in r²SCAN+rVV10 and on the same k-points, another state, with opposed spins and no net moment, has a gap that is 0.06 eV wider."]}, "run_times": {"this_property": ["r²SCAN+U+rVV10 single point, 2 runs (32 atoms, spin-polarised): 12 s (24 k-points) and 50 s (128 k-points) on 16 vCPUs (Intel Xeon).", "r²SCAN+U+rVV10 relaxation, 2 runs (32 atoms, spin-polarised): 80 s (112 k-points, 2 steps) and 2.1 min (54 k-points, 12 steps) on 16 vCPUs (Intel Xeon).", "PBEsol+U single point, 2 runs (32 atoms, spin-polarised): 8 s (24 k-points) and 46 s (96 k-points) on 16 vCPUs (Intel Xeon).", "PBEsol+U relaxation, 3 runs (32 atoms, spin-polarised): from 30 s (48 k-points, 2 steps) to 3.6 min (54 k-points, 25 steps) on 16 vCPUs (Intel Xeon), summing to 4.9 min.", "PBEsol+U single point with band energies, 2 runs (32 atoms, 84 k-points, spin-polarised): 46 s (bands at 37 k-points) and 1.9 min (bands at 135 k-points) on 16 vCPUs (Intel Xeon).", "PBEsol+U DFPT Γ-point phonons, permittivity and Born charges with their ground state (32 atoms, 84 k-points, further k-points of its own for the field's response, spin-polarised): 20 min on 32 vCPUs (Intel Xeon).", "Together these used 14 vCPU-hours."]}}